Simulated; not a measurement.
{"material": "amorphous Si₆₀B₄₀ oxynitride with 50% N", "nominal_atomic_percent": {"B": 16.39, "N": 29.51, "O": 29.51, "Si": 24.59}, "how_its_cells_were_made": "The learned potential PET-MAD-S 1.6 cooled 6 melts of about 100 atoms (starting temperature 3700 to 4400 K) at 100 to 120 K/ps, with its pressure corrected to DFT's, to 45% of their starting temperature, and then to 300 K in a few ps. VASP, in r²SCAN+rVV10 without spin, then relaxed each glass's atoms and volume at 0 K. Springs kept the hot anions from pairing. So fast a quench leaves more disorder than a real glass has, and the composition may really crystallise or unmix.", "caution": "Some of these results are doubtful; see the notes after them.", "cell": "Number 1 of 6. One cell's values scatter about the glass's.", "atoms_in_the_cell": {"B": 16, "N": 30, "O": 29, "Si": 25}, "structure": {"method": "A learned potential's quench, last relaxed in r²SCAN+rVV10 by our DFT code.", "cubic_cell_side_angstrom": 10.422, "positions_angstrom": {"B": [[7.3, 8.9, 5.88], [6.21, 1.82, 4.13], [8.95, 9.68, 6.38], [4.68, 0.07, 3.82], [10.0, 6.31, 2.63], [0.47, 1.71, 0.49], [7.38, 2.83, 9.16], [10.34, 6.59, 4.35], [9.36, 10.21, 10.1], [2.45, 0.07, 2.73], [7.4, 9.59, 8.48], [4.16, 2.13, 2.7], [4.82, 8.83, 8.51], [4.91, 8.28, 5.31], [6.09, 9.4, 0.1], [6.43, 7.99, 2.08]], "N": [[0.86, 6.74, 3.31], [5.8, 8.19, 0.82], [4.69, 5.37, 0.48], [2.33, 0.87, 6.95], [3.8, 2.96, 1.5], [7.46, 8.87, 2.5], [7.66, 9.63, 7.07], [9.01, 6.71, 3.64], [2.53, 9.14, 2.64], [4.28, 7.59, 9.13], [10.13, 9.05, 2.77], [3.74, 0.78, 2.96], [1.17, 0.93, 2.82], [6.27, 7.93, 5.64], [10.05, 5.41, 1.5], [2.67, 3.37, 8.72], [1.74, 5.93, 9.63], [4.25, 1.55, 9.36], [8.49, 9.63, 9.38], [10.23, 0.41, 0.53], [10.26, 10.06, 6.88], [4.33, 9.63, 4.98], [6.11, 0.48, 3.62], [10.39, 1.88, 5.12], [6.51, 3.13, 10.27], [6.05, 9.37, 9.05], [0.14, 4.8, 7.76], [6.34, 0.29, 0.72], [8.53, 9.09, 5.11], [5.03, 2.68, 3.89]], "O": [[10.19, 7.54, 7.54], [8.98, 3.55, 3.37], [8.43, 3.58, 8.77], [5.46, 5.77, 7.01], [4.16, 9.45, 7.51], [1.15, 7.61, 0.94], [10.2, 2.83, 0.92], [6.78, 5.98, 9.97], [4.45, 2.43, 6.63], [8.14, 6.17, 6.77], [0.98, 3.59, 3.14], [3.56, 4.59, 5.57], [2.74, 6.03, 7.5], [6.56, 5.26, 4.74], [1.79, 8.54, 8.63], [6.8, 4.66, 2.04], [1.75, 1.74, 0.11], [6.05, 6.99, 2.9], [6.99, 1.6, 8.66], [7.35, 2.19, 4.78], [2.56, 2.43, 4.76], [1.94, 8.76, 6.13], [4.41, 5.1, 3.13], [3.99, 7.24, 5.43], [8.6, 0.84, 2.57], [2.25, 5.15, 1.58], [0.16, 6.05, 5.54], [0.02, 2.12, 7.81], [8.8, 3.62, 6.19]], "Si": [[9.77, 6.12, 6.93], [3.43, 2.01, 7.84], [1.19, 2.21, 3.94], [1.2, 8.22, 2.49], [5.35, 6.83, 10.28], [3.98, 5.91, 6.34], [1.75, 4.78, 8.39], [1.14, 6.01, 0.79], [10.11, 0.21, 2.26], [7.13, 0.11, 2.31], [0.58, 1.15, 6.63], [9.54, 3.45, 7.62], [3.98, 3.07, 5.18], [5.9, 1.49, 9.94], [2.63, 7.19, 8.9], [0.81, 8.75, 7.32], [8.87, 2.76, 4.81], [3.15, 2.49, 10.32], [6.7, 6.26, 6.03], [3.16, 9.85, 6.28], [3.76, 4.7, 1.72], [10.1, 3.83, 2.2], [6.01, 5.44, 3.23], [6.31, 4.68, 0.47], [8.75, 8.43, 3.54]]}}, "density": {"method": "The volume that VASP's r²SCAN+rVV10 gave after the learned potential's quench.", "known_error": "It was 4% from the measured density (root mean square) in 45 oxide glasses and dense films.", "g_per_cm3": 2.58}, "thermal_conductivity": {"method": "Calculated by the harmonic theory of Allen and Feldman, in r²SCAN+rVV10 without spin, by our plane-wave PAW DFT code. That relaxed the cell's atoms again at its volume, to 0.003 eV/Å, and found its force constants by perturbation theory, at 500 eV and Γ. They were interpolated to 4×4×4 wavevectors, with the long-ranged forces of the Born charges. A mode's diffusivity sums its couplings to the others by the heat flux, and we gave that sum's delta function a Gaussian's standard deviation of 1.9 meV, which is four spacings of the lower half of the modes. The modes have Bose–Einstein statistics, and the structure is frozen at every temperature. Anharmonicity, the long free paths of sound waves, any electrons' heat and a film's interfaces are left out.", "known_error": "It usually reads low, and it failed its check on films. For about 55 bulk oxide glasses at room temperature, it gave a median 0.8 of the measured value, and 0.65 to 1.1 for eight in ten. About a quarter of those were measured as diffusivities, which we multiplied by our own heat capacities. For 19 oxide and nitride films the median was 0.8 too, but that range was 0.5 to 1.6, and it predicted the changes between one laboratory's films no better than assuming none. In–Zn and In–Ga–Zn oxides read 0.45 to 0.75, and no oxide of Hf or Zr could be checked. Other temperatures are nearly unchecked, and the cold values can be much lower still, as Si₃N₄'s was at 100 K.", "at_300_k_w_per_m_k": 1.06, "along_x_y_and_z_at_300_k_w_per_m_k": [1.13, 1.08, 0.978], "by_temperature_w_per_m_k": {"100 K": 0.412, "150 K": 0.64, "200 K": 0.817, "250 K": 0.954, "300 K": 1.06, "400 K": 1.21, "500 K": 1.31, "600 K": 1.37}}, "dielectric_response": {"method": "Perturbation theory in r²SCAN+rVV10 by our DFT code, on a shifted 2×2×2 mesh, with the ions' part from the harmonic modes at Γ. One soft mode can dominate that part in a cell.", "known_error": "These weren't themselves checked against measurements. In 356 oxide cells both constants were a median 2% above those of a method in VASP, whose static constant erred by about 25% against measured oxides. That one was 1.6 to 1.8 times too high for five of nine films with much La or Zr, and only 0.4 to 0.6 of the four highest measured constants, those of Nb₂O₅, SrTa₂O₆, LaLuO₃ and a bismuth borate.", "electronic_dielectric_constant": 3.11, "static_dielectric_constant": 5.71, "mean_born_charges_e": {"B": 2.05, "N": -2.11, "O": -1.79, "Si": 3.29}}, "notes_on_the_results": {"caution": ["In this cell, as last relaxed in r²SCAN+rVV10 by our DFT code, boron has only two neighbours within 2 Å at 1 of 16 sites. The learned potential's fast quench often leaves such atoms, which a real glass needn't have. In r²SCAN+rVV10, cells with them typically have a harmonic mode at 1,800 to 2,100 cm⁻¹, which cells without them lack."]}, "run_times": ["r²SCAN+rVV10 relaxation, perturbation theory with a field and Allen–Feldman sums in our DFT code (100 atoms): 281 s on 16 vCPUs (AMD EPYC)."]}